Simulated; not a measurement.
{"step": "Si2H6* → 2 SiH3*", "face": "Mo(111)", "about": "Part of a network of reactions for the thermal atomic layer deposition of Mo on itself. The slab was cut from the crystal at rev-vdW-DF2's lattice (a = 3.149 Å), and is 9.7 Å thick, with its lowest 50% of atoms held. In rev-vdW-DF2 its surface energy is 8% above that of the lowest face that was tried, (110). In rev-vdW-DF2's tests of this slab with Cl, CO and an adatom, a finer k-mesh than the energies' moved an energy of adsorption by up to 0.03 eV (1.5%), a wider cell (where the site was the same) by 0.010 eV (0.6%), and more held layers by 0.06 eV (3.7%), where the percentages are of those energies' mean size.", "method": "Plane-wave PAW DFT in our DFT code. rev-vdW-DF2 made the structures and vibrations, from starts that learned potentials proposed, and r²SCAN+rVV10, optB88-vdW and RPBE are single points on those structures. optB88-vdW is close kin to rev-vdW-DF2, so their agreement shows little, and RPBE has no dispersion, so it binds large fragments too weakly. A star marks what is adsorbed. Each fragment is alone in its cell on a clean face, where a film that grows is crowded and rough. Energies are electronic, with no zero-point energy unless they say so. The slab is Mo84, with its lowest 42 atoms held, in a cell of 1.20 nm² by 27.5 Å, with a dipole correction. Its k-mesh is 2×2 shifted for structures and 3×3 shifted for energies, which are extrapolated from a Gaussian smearing of 0.2 eV. Each energy had a search for lower electronic states. rev-vdW-DF2's also tested for a magnet, and the other methods have spin only where it found one. Wavenumbers are with the slab held still, so by the reduced mass the stretch of a bond to one of its atoms is too low, by up to about half where that atom is much the lighter. Reactants and products are each at their lowest found, and apart, from runs that aren't among those timed here. For a metal complex that any cycle doses, a whole silane, H2, O2, O3 and N2O, that is only among the forms in which it lands from the gas. Free molecules and solids were relaxed in rev-vdW-DF2 too, in cells and meshes of their own, and each method has one cutoff for them and the slab. Atoms count as bonded within 1.22 times the sum of their covalent radii plus 0.1 Å, and hollows of different stacking aren't told apart.", "search": "The learned potential PET-MAD began 18 scans and 40 guesses with the bonds half made, and refined the lowest, which it also tried at 24 other places. Another learned potential climbed from 32 copies of the lowest tops. DFT tried 1 of the lowest paths, and a lower one may exist. Moves between sites and conformers are taken to be faster than the step. One calculator jumped between all these structures, which is the likely cause of any warning on its trajectory's energy.", "known_errors": ["Against 15 barriers of small molecules on Ru, Rh, Ir and NiAl, derived from measurements (three are those of functionals that match molecular beams, one of them RPBE), the mean absolute error was 0.41 eV (46% of the mean size) in rev-vdW-DF2, 0.50 (55%) in r²SCAN+rVV10, 0.35 (39%) in optB88-vdW and 0.16 (18%) in RPBE. On average rev-vdW-DF2 put the 7 from the gas 0.56 eV (77%) too low, the 5 splittings on the surface 0.29 eV (31%) too low and the 3 recombinations 0.28 eV (22%) too high. In rev-vdW-DF2, 29 differences between them of over 0.2 eV (0.87 on average) were 58% off, and 86% had the right sign. So rev-vdW-DF2 missed our pass mark (0.2 eV and 25%, with differences under 50% off and 85% right in sign). RPBE met it. Trends between faces are barely tested. No measured case had a halogen, a precursor or a large ligand, or was on Mo or a silicide.", "A random 162 steps were searched again on PET-MAD alone, about three times as hard and from another seed. In rev-vdW-DF2 its top was over 0.1 eV lower (about 14% of a typical barrier) in 24, and that much higher in 11. Only 10 of the lower ones were converged saddles that lead to the products, and those were at most 0.5 eV lower.", "As a test of the program alone, VASP made r²SCAN+rVV10 single points on the same structures for 1099 steps of smaller fragments without spin. Its barriers differed from our DFT code's by a mean 0.004 eV (0.6% of their mean size), and by at most 0.03."], "outcome": "The top is a saddle that was converged on DFT's forces, with a negative curvature along its mode. DFT relaxations from its two sides gave the structures before and after it. Those could stop at 0.05 eV/Å, so either may be a shelf and no true minimum.", "top_above_the_reactants_eV": {"rev-vdW-DF2": 0.02, "r²SCAN+rVV10": 0.0, "optB88-vdW": 0.07, "RPBE": 0.04, "range": "0.07 eV, of values near zero (0.07 eV without RPBE)"}, "top_above_the_free_molecule_eV": {"rev-vdW-DF2": -2.0, "r²SCAN+rVV10": -2.3, "optB88-vdW": -1.8, "RPBE": -1.01, "range": "1.29 eV, 73% of their mean size (0.50 eV without RPBE)", "signs": "agree"}, "reaction_energy_eV": {"rev-vdW-DF2": -3.29, "r²SCAN+rVV10": -3.78, "optB88-vdW": -2.99, "RPBE": -3.19, "range": "0.79 eV, 24% of their mean size (0.79 eV without RPBE)", "signs": "agree"}, "rates": {"about": "By transition-state theory, at kT/h over the highest in free energy of the top and the two sides, with no tunnelling, diffusion or count of equivalent paths. Where two fragments meet, a constant is per site, and is to be multiplied by both coverages. The adsorbate's atoms vibrate harmonically on a rigid slab, with imaginary modes and those under 50 cm⁻¹ raised to that, which understates the entropy of what is loosely bound.", "°C": [200, 300, 400], "forward": {"rev-vdW-DF2_zero_point_change_to_the_top_eV": -0.02, "rev-vdW-DF2_prefactor_over_the_top_at_300_°C_per_s": "3.5e+12", "log10_rate_constant_per_s": {"rev-vdW-DF2": [12.5, 12.5, 12.5], "r²SCAN+rVV10": [12.8, 12.7, 12.7], "optB88-vdW": [12.0, 12.1, 12.2], "RPBE": [12.3, 12.3, 12.4], "range": [0.8, 0.6, 0.5], "range_without_RPBE": [0.8, 0.6, 0.5]}}, "backward": {"rev-vdW-DF2_zero_point_change_to_the_top_eV": -0.02, "rev-vdW-DF2_prefactor_over_the_top_at_300_°C_per_s": "8.4e+13", "log10_rate_constant_per_s": {"rev-vdW-DF2": [-21.3, -15.0, -10.7], "r²SCAN+rVV10": [-26.2, -19.1, -14.1], "optB88-vdW": [-18.6, -12.8, -8.8], "RPBE": [-20.4, -14.3, -10.1], "range": [7.6, 6.3, 5.3], "range_without_RPBE": [7.6, 6.3, 5.3]}}, "from_the_gas": {"about": "Of an ideal gas that is trapped at every collision, and then either leaves or takes this step, on 15 sites a nm².", "collisions_per_site_and_s_at_10_Pa": [10000.0, 9300.0, 8600.0], "log10_chance_per_collision": {"rev-vdW-DF2": [0.0, 0.0, 0.0], "r²SCAN+rVV10": [0.0, 0.0, 0.0], "optB88-vdW": [0.0, 0.0, 0.0], "RPBE": [0.0, 0.0, 0.0], "range": [0.0, 0.0, 0.0], "range_without_RPBE": [0.0, 0.0, 0.0]}}}, "in_rev-vdW-DF2": {"apart": {"Si2H6*": "Si to 3 Mo; H to 1 Mo (×4); Si to 1 Mo", "SiH3*": "Si to 7 Mo; H to 1 Mo (×3)"}, "along_the_path": {"before": {"eV_against_the_top_on_the_structures_mesh": -0.03, "parting_Si1–Si5_Å": 2.35, "bonded": "Si to 3 Mo; H to 1 Mo (×4); Si to 1 Mo"}, "top": {"eV_against_the_top_on_the_structures_mesh": 0.0, "parting_Si1–Si5_Å": 2.4, "bonded": "Si to 3 Mo; H to 1 Mo (×4); Si to 2 Mo"}, "after": {"eV_against_the_top_on_the_structures_mesh": -1.95, "parting_Si1–Si5_Å": 3.54, "bonded": "Si to 7 Mo; H to 1 Mo (×5); Si to 2 Mo"}}, "at_the_top": {"bonds_to_the_slab_Å": {"Si1–Mo(s)": [2.6, 2.75, 2.77], "H2–Mo(s)": [1.83], "H3–Mo(s)": [1.83], "Si5–Mo(s)": [2.57, 3.05], "H6–Mo(s)": [1.99], "H7–Mo(s)": [1.99]}, "own_bonds_Å": {"Si1–H2": 1.77, "Si1–H3": 1.76, "Si1–H4": 1.5, "Si1–Si5": 2.4, "Si5–H6": 1.6, "Si5–H7": 1.6, "Si5–H8": 1.51}, "bader_charge_e": -0.84, "bader_charges_e": {"Si1": 1.2, "H2": -0.53, "H3": -0.53, "H4": -0.62, "Si5": 1.48, "H6": -0.61, "H7": -0.61, "H8": -0.62}, "work_function_eV": {"clean": 4.27, "with_it": 4.38}, "d_band_centre_of_the_bonded_atoms_when_clean_eV": -0.12, "largest_move_of_a_slab_atom_Å": 0.14, "wavenumbers_cm-1": "76i 81 126 175 226 254 322 369 413 487 535 547 730 750 932 987 1088 1119 1493 1537 1545 1561 2055 2097", "structure_Å": "Si1 0.00 0.00 1.56; H2 1.37 -1.09 1.80; H3 -1.29 1.18 1.82; H4 -0.60 -0.71 2.74; Si5 1.53 1.75 2.16; H6 3.03 1.71 1.60; H7 1.27 3.23 1.61; H8 1.79 2.04 3.62; Mo(s) 0.84 0.96 -0.70; Mo(s) -1.79 1.47 0.08; Mo(s) 1.72 -1.58 0.08; Mo(s) 2.54 2.93 0.11"}}, "doubts": ["Some of these results are doubtful; see the notes after them."], "notes_on_the_results": {"doubts": ["On PET-MAD the molecule broke as it landed in 39 of 40 tries, so it probably also has a faster way to split than this one."]}, "run_times": ["a search for a fragment's poses with the learned potential PET-MAD (92 atoms): 418 s on 16 vCPUs (AMD EPYC).", "a search for a step's saddles with the learned potential PET-MAD (92 atoms): 1,168 s on 16 vCPUs (AMD EPYC).", "rev-vdW-DF2 search for a saddle and its ends in our DFT code, with the learned potential PET-MAD choosing the steps (92 atoms): 726 s on 16 vCPUs (AMD EPYC).", "rev-vdW-DF2 relaxation of a slab in our DFT code (84 atoms): 71 s on 16 vCPUs (Intel Xeon).", "rev-vdW-DF2 single point on a slab in our DFT code, with a search for lower electronic states, 3 runs (84 to 92 atoms): 73 to 614 s each on 16 vCPUs (AMD EPYC, Intel Xeon).", "r²SCAN+rVV10 single point on a slab in our DFT code, with a search for lower electronic states, 2 runs (84 to 92 atoms): 220 to 800 s each on 16 vCPUs (AMD EPYC, Intel Xeon).", "optB88-vdW single point on a slab in our DFT code, with a search for lower electronic states, 2 runs (84 to 92 atoms): 70 to 194 s each on 16 vCPUs (AMD EPYC, Intel Xeon).", "RPBE single point on a slab in our DFT code, with a search for lower electronic states, 2 runs (84 to 92 atoms): 80 to 163 s each on 16 vCPUs (AMD EPYC).", "searches for saddles and their ends with a learned potential, and not DFT (92 atoms): 29 s on one shared H100.", "rev-vdW-DF2 force constants of an adsorbate by finite differences in our DFT code, 2 runs (92 atoms): 385 to 451 s each on 16 vCPUs (AMD EPYC)."]}